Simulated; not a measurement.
{"formula": "Sc3PdPt2In3", "space_group": "P-62m", "property": "surface energy and work function", "of": {"face": "(1 1 -2 0)", "terminations": ["In, with 2 Sc at 0.53 Å beneath it as cut", "2 In, with PdPt2 at 1.03 Å beneath it as cut"]}, "method": {"name": "r²SCAN on a slab", "program": "dft", "known_error": "In our r²SCAN tests, work functions were 0.2 eV too low on average and up to 0.7 (37 faces of 16 crystals), and five elements' mean surface energies within 21% of measurement; compounds' are untested."}, "notes": ["The surface stress is rough: in our test on one face of a metal, it went from 0.8 to 1.9 N/m with the mesh and the thickness.", "The cut breaks 22.0 Sc–In (3.02 to 3.21 Å), 8.8 Pt–In (2.80 Å), 8.8 Sc–Pt (2.89 Å) and 2.2 Sc–Pd (3.07 Å) bonds per nm², for the two new faces together.", "The slab's two sides differ, so its energy and stress are their means, and any pair of numbers is in the order of the terminations.", "The slab is bare and stoichiometric. A learned potential (PET-OMat) chose its cut and starting positions, from which r²SCAN relaxed it, with its middle held. A reconstruction may have been missed, and no other thickness was tried.", "The values leave out spin–orbit coupling."], "values": {"mean_surface_energy_J_per_m2": 1.5, "work_function_eV": [3.69, 4.08], "mean_tensile_surface_stress_averaged_over_directions_N_per_m": 1.5, "outer_atoms_move_out_from_slab_middle_A": [{"In": 0.04}, {"In": 0.04}]}, "structure": {"cell": {"a": 7.616, "c": 3.453}, "sites": [["Sc", "3f", 0.403, 0, 0], ["Pd", "1a", 0, 0, 0], ["Pt", "2d", "1/3", "2/3", 0.5], ["In", "3g", 0.7285, 0, 0.5]], "relaxed_in": "r²SCAN", "starting_structure": "a calculated one from the Open Quantum Materials Database", "slab": {"atoms": 27, "thickness_A": 11.4, "surface_cell": {"a": 3.45, "b": 13.19, "gamma": 90.0}}}, "ground_state": {"method": "r²SCAN", "program": "dft", "energy_above_hull_meV_per_atom": 0, "magnetic_order": "none"}, "notes_on_the_results": {"notes": ["Another cut of this face gives 1.49 J/m², as the mean of its two sides."]}, "run_times": {"this_property": ["The learned potential PET-OMat, first guess at the structure, which DFT may not use (9 atoms): 11 s on 4 vCPUs (AMD EPYC).", "The learned potential PET-OMat, screening and relaxations of candidate slabs, 3 runs (at most 112 atoms): from 48 s (1 face) to 5.1 min (10 faces) on 16 vCPUs (AMD EPYC), summing to 7.0 min.", "r²SCAN relaxation in a fixed cell, 6 runs (cell with vacuum): from 48 s (18 atoms, 55 k-points, 5 steps) to 6.8 min (90 atoms, 15 k-points, 5 steps) on 16 vCPUs (Intel Xeon), summing to 16 min.", "r²SCAN single point, 8 runs: from 84 s (27 atoms, 80 k-points, cell with vacuum) to 4.2 min (90 atoms, 28 k-points, cell with vacuum) on 16 vCPUs, summing to 21 min.", "r²SCAN single point, 3 runs (9 atoms): from 2.1 min (1,280 k-points) to 2.4 min (1,274 k-points) on 4 vCPUs (Intel Xeon), summing to 6.7 min.", "Together these used 12 vCPU-hours.", "These runs were for 6 cuts of its faces together."]}}